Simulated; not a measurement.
{"formula": "Zr3TiO8", "space_group": "I-42m", "property": "point defect", "of": {"defect": "Ti on Zr's site", "site": ["Zr", "4d", 0, 0.5, 0.25]}, "method": {"name": "HSE06 supercell at one k-point, with the atoms held where r²SCAN left them after a search in PBEsol, and corrected for its size", "program": "VASP 6.6.1, with our DFT code for the band gap and the permittivities, and pydefect 0.10.1 for the correction", "known_error": "This sort of defect wasn't checked systematically, but donors' levels deeper than 0.1 eV were 0.3 eV from measured ones on average, and anion vacancies' 0.5 eV."}, "notes": ["Where Ti has a partly filled d or f shell, its levels are less sure, since its structures and spins are r²SCAN's, and a hybrid too can misplace such a shell.", "An electron that might trap itself beside it wasn't sought. This Ti has no valence electron left to give once the defect's charge is 0, so at +2 the further holes are on the host's atoms, some of which may have formed a new bond. Only the nearest neighbours are listed, so longer bonds may be left out.", "The remaining notes are on the crystal's structure and ground state.", "In a wide-gap oxide of Ti, V, Nb, Ta, Mo or W, the gap in r²SCAN is typically 0 to 15% below the measured edge of absorption, by our tests."], "caution": "Some of these results are doubtful; see the notes after them.", "structure": {"cell": {"a": 5.041, "c": 10.462}, "sites": [["Zr", "2a", 0, 0, 0], ["Zr", "4d", 0, 0.5, 0.25], ["Ti", "2b", 0, 0, 0.5], ["O", "8i", 0.2073, 0.2073, 0.1572], ["O", "8i", 0.2222, 0.2222, 0.4085]], "relaxed_in": "r²SCAN", "starting_structure": "a calculated one from the Materials Project"}, "values": {"host_band_gap_eV": 5.13, "stable_charges": [3, 2, 0, -1], "transition_levels": [{"charges": "+3/+2", "above_valence_band_eV": 0.82, "below_conduction_band_eV": 4.31}, {"charges": "+2/0", "above_valence_band_eV": 1.03, "below_conduction_band_eV": 4.1}, {"charges": "0/-1", "above_valence_band_eV": 3.98, "below_conduction_band_eV": 1.15}]}, "ground_state": {"method": "r²SCAN", "program": "our DFT code", "energy_above_hull_meV_per_atom": 22, "magnetic_order": "none"}, "notes_on_the_results": {"notes": ["Charges from +4 to −2 were calculated, in a supercell of 60 atoms whose images lie 9.5 Å apart. There, at one mean-value k-point, away from Γ, VASP relaxed 24 defect structures with PBEsol, and then, with r²SCAN, the best at each charge that the defect held. A relaxation stops, often at its first step in the second functional, once it is predicted to gain under 4 meV more in the first or 8 meV in the second, and that gain is counted. One that runs out of steps may have up to 50 meV left. The size correction (after Kumagai and Oba) uses a static permittivity of 18 to 49 by axis. Of two sites it is on the one that is lowest at a charge of 0, by 0.92 eV in PBEsol. Its other charges were started only there, and on another site its levels may differ.", "VASP then ran HSE06 on five of the defect's structures and on the perfect cell, with the atoms held. Those are the states that were stable in r²SCAN or might become so, and the hybrid hasn't tested any other charge. The valence-band top is the perfect cell's highest level, moved by r²SCAN's step from its k-point to the true top, and the gap of 5.1 eV is HSE06's by our DFT code.", "As the Fermi level rises through the gap, the defect's charge goes from +3 to +2, then 0, then −1. (+3/+2) lies 0.82 eV above the valence-band top and 4.31 eV below the conduction-band bottom. (+2/0) lies 1.03 eV above the valence-band top and 4.10 eV below the conduction-band bottom. It takes more than one electron at once (negative U), and there the charge +1 lies 0.61 eV higher. (0/−1) lies 3.98 eV above the valence-band top and 1.15 eV below the conduction-band bottom.", "Counting from the valence-band top, the study from r²SCAN's energies, in the same gap, has (+3/+2) at 0.82 eV; (+2/0) at 0.90 eV; (0/−1) at 4.25 eV.", "At a charge of 0, it has 8 O at 1.87 to 2.63 Å, where Zr had 8 O at 2.05 to 2.44 Å. At a charge of −1, with one unpaired electron and 93% of the atoms' spin on one Ti, it has 8 O at 1.98 to 2.60 Å, where Zr had 8 O at 2.05 to 2.44 Å. At a charge of +2, it has 6 O at 1.84 to 2.57 Å, where Zr had 8 O at 2.05 to 2.44 Å (of which 2 O are now 2.79 Å away), and lies 0.5 Å off the site, and one O atom has moved 1.3 Å off its site. At a charge of +3, with one unpaired electron and 84% of the atoms' spin on two O, it has 6 O at 1.85 to 2.52 Å, where Zr had 8 O at 2.05 to 2.44 Å (of which 2 O are now 2.75 to 2.90 Å away), and lies 0.6 Å off the site, and one O atom has moved 1.3 Å off its site.", "At a charge of +3, HSE06 leaves a force of 1.2 eV/Å, net of any in the perfect cell, on an atom, so that state might gain up to some tenths of an eV by relaxing.", "In the study in r²SCAN, but for the move of the valence-band top to HSE06's, the last hole at a charge of +3 and +2 is bound hardly more deeply, if at all, than one that traps itself in the perfect crystal, which gains 0.44 eV with its self-interaction avoided. So it may belong or pass to the host, and those charges may not be stable. In the study in r²SCAN, the last electron at a charge of −1 is bound hardly more deeply, if at all, than one that traps itself in the perfect crystal, which gains 0.80 eV with its self-interaction avoided. So it may belong or pass to the host, and that charge may not be stable. In such a compound of Ti, HSE06's gap may be too wide as well as too narrow, and the levels' depths err with it."]}, "run_times": {"this_property": ["Our DFT code, r²SCAN single point (12 atoms, 75 k-points): 4 s on 4 vCPUs (AMD EPYC 9R45).", "Our DFT code, HSE06 single point with band energies (12 atoms, 75 k-points, bands at 6 k-points): 58 s on 16 vCPUs (AMD EPYC).", "Our DFT code, r²SCAN single point with band energies (12 atoms, 147 k-points, bands at 4 k-points): 7 s on 4 vCPUs (AMD EPYC).", "Our DFT code, r²SCAN DFPT Γ-point phonons, permittivity and Born charges with their ground state (12 atoms, 75 k-points, further k-points of its own for the field's response): 16 s on 16 vCPUs (Intel Xeon).", "pydefect, finite-size charge corrections, 34 runs: 2 to 5 s each on 4 vCPUs (AMD EPYC), summing to 96 s.", "Its runs, timed or not, include those on the perfect crystal, and the semilocal search for the defect's structures."]}}